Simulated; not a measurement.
{"formula": "PtZnSi", "space_group": "Pnma", "property": "band gap", "method": {"name": "HSE06, without phonons or spin–orbit coupling", "program": "dft", "known_error": "In our tests HSE06 closed several narrow gaps, of up to 0.3 eV, and an optical one of 0.75 eV. A zero can also be false where the real crystal has a lower symmetry."}, "structure": {"cell": {"a": 6.089, "b": 3.734, "c": 7.832}, "sites": [["Pt", "4c", 0.217, 0.25, 0.1515], ["Zn", "4c", 0.4577, 0.25, 0.8514], ["Si", "4c", 0.3397, 0.25, 0.4533]], "relaxed_in": "r²SCAN", "starting_structure": "a calculated one from the Alexandria database"}, "values": {"band_gap_eV": 0.0, "band_gap_with_spin_orbit_eV": null}, "ground_state": {"method": "r²SCAN", "program": "dft", "energy_above_hull_meV_per_atom": 37, "band_gap_eV": 0.0, "band_gap_with_spin_orbit_eV": 0.0, "magnetic_order": "none"}, "notes_on_the_results": {"notes": ["HSE06 with spin–orbit coupling wasn't run, since so plain a metal would have no gap with it either.", "The remaining notes are on the crystal's structure and ground state.", "The crystal lies 37 meV per atom above another structure of this formula, one built by analogy with a form of PtBeSi, in space group Pnma too but with its atoms arranged differently."]}, "run_times": {"this_property": ["HSE06 single point with band energies (12 atoms, 108 k-points, bands at 8 k-points): 31 s on 16 vCPUs (AMD EPYC)."]}}